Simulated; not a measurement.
{"formula": "Te2O5", "space_group": "P2_1", "property": "surface energy and band edges", "of": {"face": "(1 0 2)", "termination": "TeO, with 3 O at 0.36 Å beneath it as cut"}, "method": {"name": "r²SCAN on a slab, with HSE06 for the band edges that are marked so", "program": "dft", "known_error": "In our tests on ten faces, ionisation energies were on average 0.4 eV off in HSE06 and 0.8 in r²SCAN, and up to 1.1 and 1.7 too low (MgO), and seven faces' affinities 0.3 and 0.4 eV off on average, and up to 0.9 and 1.2; the surface energy is untested."}, "notes": ["The band edges are the crystal's own, and leave out the face's states in the gap.", "The cut breaks 8.5 Te–O (1.87 to 1.96 Å) bonds per nm², for the two new faces together.", "The slab is bare and stoichiometric. A learned potential (PET-OMat) chose its cut and starting positions, from which r²SCAN relaxed it, with its middle held. A reconstruction may have been missed.", "The values leave out spin–orbit coupling.", "The remaining notes are on the crystal's structure and ground state.", "The gap in r²SCAN is typically 20 to 30% too narrow, by our tests."], "caution": "Some of these results are doubtful; see the notes after them.", "values": {"surface_energy_J_per_m2": 0.76, "ionisation_energy_eV": 7.3, "electron_affinity_eV": 4.89, "ionisation_energy_hse06_eV": 7.88, "electron_affinity_hse06_eV": 4.71, "gap_at_face_eV": 1.69, "filled_surface_states_above_valence_top_eV": 0.72, "tensile_surface_stress_averaged_over_directions_N_per_m": 0.5, "outer_atoms_move_out_from_slab_middle_A": {"Te": 0.08, "O": 0.57}}, "structure": {"cell": {"a": 5.411, "b": 4.73, "c": 8.028, "beta": 103.82}, "sites": [["Te", "2a", 0.1379, 0, 0.3785], ["Te", "2a", 0.2562, 0.3864, 0.0106], ["O", "2a", 0.0335, 0.6474, 0.0966], ["O", "2a", 0.1222, 0.347, 0.4884], ["O", "2a", 0.1676, 0.5795, 0.7931], ["O", "2a", 0.333, 0.2075, 0.2237], ["O", "2a", 0.4694, 0.1466, 0.9084]], "relaxed_in": "r²SCAN", "starting_structure": "a measured one from the Crystallography Open Database", "slab": {"atoms": 84, "thickness_A": 16.9, "surface_cell": {"a": 4.73, "b": 14.94, "gamma": 90.0}}}, "ground_state": {"method": "r²SCAN", "program": "dft", "energy_above_hull_meV_per_atom": 0, "magnetic_order": "none"}, "notes_on_the_results": {"notes": ["Relaxing forms new O–O bonds of 1.43 Å.", "It moves O atoms by up to 2.6 Å, so the values are of a face that has rearranged, and may no longer end as it was cut.", "Another cut of this face gives 0.77 J/m²."]}, "run_times": {"this_property": ["The learned potential PET-OMat, first guess at the structure, which DFT may not use (14 atoms): 11 s on 4 vCPUs (AMD EPYC).", "The learned potential PET-OMat, screening and relaxations of candidate slabs, 3 runs (at most 128 atoms): from 1.7 min (1 face) to 9.7 min (15 faces) on 16 vCPUs, summing to 15 min.", "r²SCAN relaxation in a fixed cell, 8 runs (cell with vacuum): from 33 s (28 atoms, 12 k-points, 6 steps) to 18 min (84 atoms, 8 k-points, 8 steps) on 16 vCPUs, summing to 48 min.", "r²SCAN single point, 9 runs: from 11 s (14 atoms, 90 k-points) to 1.8 min (56 atoms, 3 k-points, cell with vacuum) on 4 vCPUs, summing to 5.9 min.", "r²SCAN single point, 6 runs (cell with vacuum): from 15 s (42 atoms, 15 k-points) to 4.3 min (84 atoms, 10 k-points) on 16 vCPUs, summing to 8.2 min.", "r²SCAN single point with band energies, 4 runs (cell with vacuum): from 47 s (42 atoms, 20 k-points, bands at 28 k-points) to 6.5 min (84 atoms, 10 k-points, bands at 18 k-points) on 16 vCPUs (AMD EPYC), summing to 15 min.", "r²SCAN single point with band energies, 2 runs (14 atoms, bands at 1 k-point): 9 s (36 k-points) and 11 s (48 k-points) on 4 vCPUs (AMD EPYC).", "HSE06 single point with band energies (14 atoms, 48 k-points, bands at 2 k-points): 69 s on 16 vCPUs (AMD EPYC).", "HSE06 single point, 4 runs (cell with vacuum): from 2.2 min (28 atoms, 6 k-points) to 51 min (56 atoms, 3 k-points) on 16 vCPUs, summing to 62 min.", "Together these used 40 vCPU-hours.", "These runs were for 4 cuts of its faces together."]}}